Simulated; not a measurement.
{"reaction": "GaEt3(PH3) → GaEt3 + PH3", "what": "Loss of PH3 from triethyl(phosphine)gallium as a neutral molecule, in the gas", "ligands": {"Et": "ethyl", "PH3": "phosphine"}, "about": "Each species is calculated as one uncharged molecule in vacuum, in its lowest form found, whatever its form in a real solid, liquid or vapour. Molecules are chosen to fill series, and some have never been made.", "series": ["Loss of L from GaEt3L as a neutral molecule, in the gas", "Loss of PH3 from Ga(PH3)Z3 as a neutral molecule, in the gas"], "method": {"program": "The DFT code, in Gaussian basis sets, with all electrons and scalar relativity (X2C).", "structures": "Shapes, conformers and spins were searched with the learned potential OrbMol-v2. The lowest few of each spin were then relaxed in PBE0-D3(BJ), which also gave the harmonic vibrations. That used x2c-TZVPPall on C and H, and the energies' basis on other atoms.", "energies": "Single points on those structures, each with a search for lower electronic states, in x2c-TZVPPall (quadruple zeta from K on) with added diffuse functions, and with no counterpoise correction. Open shells are unrestricted, and so is a singlet where that lowers it. Each species has the spin that is lowest in ωB97M-V, which is the main method. ωB97M(2) is a double hybrid.", "CCSD(T)": "On restricted Hartree–Fock orbitals, in x2c-TZVPPall, plus MP2's change on going to x2c-QZVPPall with added diffuse functions. Hf to Hg instead have cc-pwCVTZ-PP and cc-pwCVQZ-PP, with core potentials. The valence is correlated, with any shells just under it, and the rest is frozen. It isn't extrapolated to a complete basis.", "thermal_terms": "An ideal gas at 1 bar, of rigid rotors with PBE0-D3(BJ)'s unscaled harmonic vibrations. The entropy of modes under about 100 cm⁻¹ is damped by Grimme's formula. Only one conformer counts, so entropies and free energies of floppy molecules are rough. All the methods share these terms, and the spin–orbit shift.", "charges_and_bond_orders": "Intrinsic charges and spin populations come from the DFT code's own form of intrinsic atomic orbitals, and bond orders are Wiberg–Mayer indices in similar orbitals.", "spin_orbit_coupling": "Only degenerate radicals' first-order lowering is counted, from their PBE0 orbitals, or for a free atom from the DFT code's built-in PBE atom."}, "check_against_measurements": "On 25 measured binding enthalpies of neutral ligands (mostly CO on transition metals, and amines and ethers on group 13), ωB97M-V is off by a mean of 13 kJ/mol (12%), and misses the marks that were set beforehand. Its changes between like molecules are 52% off, and 23 of the 27 clear ones have the right sign. The other methods' mean errors are PBE0-D3(BJ) 14% (a miss), r²SCAN-D4 17% (a miss), ωB97M(2) 27% (a miss), CCSD(T) 9.9% on 18. CCSD(T)'s leaves out 2 cases with a free Cu atom or opposed spins, withheld by a rule made after this check showed that such values can be far off.", "check_of_the_search": "Of 139 random reactions that were searched again, with 2.5 times the effort and other random starts, 0 of 263 species and 2 of 32 saddles came out over 4 kJ/mol lower. The largest fall in a barrier was 41 kJ/mol (13%). The reaction enthalpies moved by a mean of 0.1 kJ/mol (0.04%). That leaves out 1 whose repeat hadn't ended.", "products_less_reactants": {"enthalpy_at_298_K_kJ_per_mol": {"ωB97M-V": 31.8, "PBE0-D3(BJ)": 38.1, "r²SCAN-D4": 36.5, "ωB97M(2)": 33.9, "CCSD(T)": 33.9}, "agreement": "The 5 values agree on its sign. They span 6 kJ/mol, or 20% of ωB97M-V's.", "its_parts_kJ_per_mol": {"ωB97M-V electronic energy": 38.3, "spin–orbit shift": 0.0, "PBE0-D3(BJ) zero-point energy": -6.6, "heating to 298 K": 0.1}, "PBE0-D3(BJ)_entropy_at_298_K_J_per_mol_K": 134, "ωB97M-V_Gibbs_energy_at_1_bar_kJ_per_mol": {"298 K": -8, "500 K": -37, "700 K": -64}, "D3(BJ)_dispersion's_part_of_PBE0's_value_kJ_per_mol": 16.6}, "the_broken_bond_in_PBE0-D3(BJ)": {"ligand": "PH3", "distances_Å": {"Ga–P": 2.643}, "bond_order": 0.45, "relaxed_force_constant_N_per_m": 29, "ligand's_intrinsic_charge_e": 0.27, "ligand's_Bader_charge_e": 0.11, "electronic_energy_to_part_the_unrelaxed_fragments_kJ_per_mol": 56, "their_relaxation_afterwards_kJ_per_mol": {"the rest": -10, "the ligand": -2}}, "ceilings_on_the_rate": {"method": "A rough ceiling, as no path was searched: the equilibrium constant, times the rate at which the two products would rejoin if every collision of hard spheres 5 Å across did so, and at most kT/h. A barrier to rejoining, a change of spin or the need to line up makes the real rate lower, perhaps by powers of ten. It's the forward rate alone, in the high-pressure limit, so a small molecule at a reactor's pressure can be far slower, and a surface far faster. The rates aren't checked against measurements, and an error of 10 kJ/mol changes one 8-fold at 300 °C. The methods share their entropies, whose error can be tenfold too, and isn't in the spread.", "200 °C": {"log10_of_the_rate_per_s": {"ωB97M-V": 13.0, "PBE0-D3(BJ)": 12.8, "r²SCAN-D4": 13.0, "ωB97M(2)": 13.0, "CCSD(T)": 13.0}, "spread_across_methods_in_powers_of_ten": 0.2, "at the cap that kT/h sets": ["ωB97M-V", "ωB97M(2)", "CCSD(T)"]}, "300 °C": "In every method it's at the cap that kT/h sets, 10^13.1 per s, so the energies don't limit it.", "400 °C": "In every method it's at the cap that kT/h sets, 10^13.1 per s, so the energies don't limit it."}, "species": [{"species": "GaEt3(PH3)", "name": "triethyl(phosphine)gallium", "formula": "C6H18GaP", "spin": "singlet", "starts_relaxed": {"by the learned potential": 48, "by DFT, until clearly higher": 4}, "in_PBE0-D3(BJ)": {"bonds_to_the_centre": [{"ligand": "Et", "count": 3, "distances_Å": {"Ga–C": 1.988}, "bond_order": 0.85, "relaxed_force_constant_N_per_m": 205, "ligand's_intrinsic_charge_e": -0.31}, {"ligand": "PH3", "count": 1, "distances_Å": {"Ga–P": 2.643}, "bond_order": 0.45, "relaxed_force_constant_N_per_m": 29, "ligand's_intrinsic_charge_e": 0.27}], "angles_degrees": {"C–Ga–C": [119], "C–Ga–P": [96, 97]}, "centre's_charge_e": {"intrinsic": 0.67, "Bader": 1.26}, "dipole_moment_D": 2.53, "highest_filled_level_eV": -6.47, "orbital_gap_eV": 5.95, "zero_point_energy_kJ_per_mol": 577.1, "entropy_at_298_K_J_per_mol_K": 518, "strongest_harmonic_infrared_bands_[cm⁻¹,km/mol]": [[540, 68], [651, 64], [3018, 164], [3075, 162], [3099, 125]], "atoms_Å": "Ga 0.000 0.000 0.000; C 1.564 1.068 -2.286; C 0.387 1.386 -1.372; H 2.501 0.979 -1.727; H 1.725 1.835 -3.050; H 1.423 0.118 -2.807; H 0.535 2.352 -0.878; H -0.525 1.502 -1.969; C 0.219 -2.875 0.694; C 0.215 -1.915 -0.490; H -0.695 -2.784 1.287; H 0.303 -3.923 0.388; H 1.053 -2.678 1.375; H 1.123 -2.040 -1.088; H -0.613 -2.161 -1.164; C -1.013 1.890 2.056; C -1.185 0.471 1.528; H -0.004 2.060 2.445; H -1.707 2.124 2.870; H -1.173 2.633 1.271; H -1.044 -0.257 2.333; H -2.215 0.326 1.183; P 2.285 0.241 1.307; H 3.465 -0.335 0.788; H 2.820 1.523 1.558; H 2.419 -0.257 2.621"}}, {"species": "GaEt3", "name": "triethylgallium (TEGa)", "formula": "C6H15Ga", "spin": "singlet", "starts_relaxed": {"by the learned potential": 32, "by DFT, until clearly higher": 3}, "in_PBE0-D3(BJ)": {"bonds_to_the_centre": [{"ligand": "Et", "count": 3, "distances_Å": {"Ga–C": 1.974}, "bond_order": 0.86, "relaxed_force_constant_N_per_m": 217, "ligand's_intrinsic_charge_e": -0.29}], "angles_degrees": {"C–Ga–C": [120]}, "centre's_charge_e": {"intrinsic": 0.88, "Bader": 1.28}, "dipole_moment_D": 0.02, "highest_filled_level_eV": -6.82, "orbital_gap_eV": 6.27, "zero_point_energy_kJ_per_mol": 507.6, "entropy_at_298_K_J_per_mol_K": 442, "strongest_harmonic_infrared_bands_[cm⁻¹,km/mol]": [[552, 59], [561, 51], [3028, 222], [3091, 105], [3107, 108]], "atoms_Å": "Ga 0.000 0.000 0.000; C 2.707 -1.187 0.289; C 1.537 -1.037 -0.676; H 3.120 -0.216 0.574; H 2.404 -1.682 1.215; H 3.526 -1.773 -0.138; H 1.160 -2.021 -0.981; H 1.864 -0.566 -1.610; C -1.190 1.542 2.240; C 0.019 0.703 1.844; H -1.132 1.892 3.275; H -2.121 0.979 2.142; H -1.291 2.427 1.607; H 0.126 -0.157 2.516; H 0.945 1.273 1.975; C -1.428 -0.180 -2.598; C -1.562 0.319 -1.164; H -1.241 -1.256 -2.635; H -2.328 0.012 -3.190; H -0.595 0.302 -3.115; H -2.427 -0.145 -0.675; H -1.778 1.393 -1.146"}}, {"species": "PH3", "name": "phosphine", "formula": "H3P", "smiles": "P", "spin": "singlet"}], "run_times": ["search over shapes, conformers and spins, with the learned potential OrbMol-v2, 3 runs (4 to 26 atoms): 8 to 172 s each on 4 vCPUs (AMD EPYC, Intel Xeon).", "PBE0-D3(BJ) relaxations and vibrations, in the DFT code, 2 runs (22 to 26 atoms): 119 to 469 s each on 8 vCPUs (AMD EPYC).", "single points in four functionals, with PBE0's charges and bond orders, in the DFT code, 2 runs (22 to 26 atoms): 74 to 178 s each on 8 vCPUs (AMD EPYC).", "PBE0-D3(BJ) relaxations and vibrations, in the DFT code (4 atoms): 8 s on 4 vCPUs (AMD EPYC).", "single points in four functionals, with PBE0's charges and bond orders, in the DFT code (4 atoms): 8 s on 4 vCPUs (AMD EPYC).", "CCSD(T) in a triple-zeta basis, and MP2 in a quadruple-zeta one, in the DFT code (26 atoms): 22 s on one H200.", "CCSD(T) in a triple-zeta basis, and MP2 in a quadruple-zeta one, in the DFT code (22 atoms): 157 s on 32 vCPUs (AMD EPYC).", "CCSD(T) in a triple-zeta basis, and MP2 in a quadruple-zeta one, in the DFT code (4 atoms): 4 s on 4 vCPUs (AMD EPYC).", "PBE0-D3(BJ) single points of the two unrelaxed fragments, in the DFT code (22 atoms): 10 s on 8 vCPUs (AMD EPYC)."]}